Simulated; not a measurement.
{"material": "amorphous AlN", "defect": "Ir in place of Al", "method": "These results are calculated by density functional theory, in the hybrid HSE06 unless a key names another functional. The film is modelled by 6 periodic cells, with no surface, which were chosen from 12 for a low energy and a wide gap. First the learned potential PET-MAD-S 1.6 quenched them from the melt at about 100 K/ps, with springs to keep hot anions from pairing. r²SCAN then aged each by keeping whichever of over 100 local disturbances lowered it, and r²SCAN+rVV10 relaxed it to zero stress. Plain r²SCAN then relaxed its atoms once more. Each site is a random Al atom of a cell. The film only relaxes about the defect, and isn't melted or annealed with it, so an impurity that was there during growth may be bonded otherwise. Our plane-wave PAW DFT code relaxed each charge at fixed volume and spin, first in r²SCAN (500 eV) from distorted starts and from the neighbouring charges' structures, and then in HSE06 (450 eV) from the best of those, at the k-point (¼, ¼, ¼), with Γ too for the band edges. Spin–orbit coupling and zero-point motion are left out. Charged cells have Kumagai and Oba's correction, and vertical levels that of Gake et al., both in our own code, with the film's dielectric constants from perturbation theory in r²SCAN, at Γ in one to three of its cells.", "known_error": "In our tests, mostly on vacancies, H and main-group guests in oxides and nitrides, a site's thermodynamic level in HSE06 moved by 0.05 eV in VASP at the same structures (root mean square), by 0.2 in a cell four times as large, and by 0.2 with 60% more starts, which moved a mean of six sites by 0.1. Most hardly moved, and a few by 1 eV or more. Those starts moved HSE06's vertical levels by 0.4 eV, and formation energies in both HSE06 and r²SCAN by 0.2, apart from two sites in Si₃N₄. Where we compared them, HSE06's gaps of such cells lay from about 1.5 eV under measured ones (SiO₂ and AlN) to about 1 over (Nb₂O₅), so whether a level near an edge is in a real film's gap isn't settled.", "check_against_measurements": "We found no measured level of an identified defect in an amorphous nitride. In HSE06, eleven vertical levels in amorphous oxides were 0.9 eV from measured absorption, photoemission and detrapping energies (root mean square), which misses our bar of 0.6, though an absorption also has the attraction that these leave out. The error in a change was 1.2 eV, against 2.1 for predicting none. HSE06's thermodynamic levels in two silicate glasses failed against redox potentials in melts: under 80% of pairs were in order, and changes were worse than predicting none. A melt compensates each charge and these cells don't, and the errors follow the defect's charge, by about 1 eV for each unit.", "definitions": "A level is the Fermi level at which two relaxed charges are equal in energy, whatever barrier lies between them. A vertical level keeps the atoms of its first charge, and has no attraction between electron and hole. Each method's edges are its own highest filled and lowest empty levels of the same cell with nothing added. They can be tail states, and they and the film's own traps can lie on the miscoordinated atoms that a fast quench leaves. U is the level at which a charge gains an electron less that at which it loses one. It is given only at sites where every carrier is on or beside the defect, and the spin on the Ir changes in both steps with no bond between anions made or broken, so its mean needn't be the difference of the mean levels. A carrier counts as spread if under about half of it lies in a sphere of 15 atoms' volume. So small a cell can't hold a shallow, hydrogen-like state. A state with no unpaired electron is spin-restricted. Each method has its own state of each charge, which is the lowest that it found, except that one with a spread carrier has to be 0.7 eV lower to count, and one with a carrier trapped elsewhere 0.5 eV. Charges that weren't tried can be lower, as the film itself can trap further carriers. A bond is any contact within 0.45 Å of the covalent radii's sum that no third atom bridges at over 80°. Formation energies have the Fermi level at the method's own valence edge, and exchange atoms with fcc Ir and fcc Al. They leave out what the glass itself gained, where undoing the defect shows a gain. If the Ir held all the change, its formal valence would be the charge plus 3. An atom's spin or share is that in its Voronoi cell.", "charges_tried": ["+2", "+1", "0", "−1", "−2"], "site": "2 of 6", "place_angstrom": [4.03, 9.53, 5.79], "bonds_of_the_Al_that_was_there_in_r2scan": "N at 1.84, N at 1.88, N at 1.92, N at 1.95 Å", "the_host_cells_atoms_by_number_of_bonds_in_r2scan": {"Al": {"4": 53, "5": 1}, "N": {"3": 3, "4": 47, "5": 4}}, "structure_before_relaxing_made_from_the_r2scan_host": {"lattice_angstrom": [[10.742, 0.172, 0.075], [0.171, 10.471, 0.019], [0.075, 0.019, 10.5]], "positions_angstrom": {"Al1": [9.69, 9.72, 7.01], "Al2": [7.96, 9.55, 8.85], "Al3": [1.44, 8.72, 1.85], "Al4": [10.16, 3.33, 4.6], "Al5": [1.28, 1.57, 2.38], "Al6": [2.78, 4.2, 3.59], "Al7": [6.83, 9.28, 5.99], "Al8": [10.4, 0.65, 5.07], "Al9": [3.72, 4.51, 6.25], "Al10": [6.94, 7.58, 0.32], "Al11": [4.84, 2.05, 5.24], "Al12": [8.0, 5.12, 9.97], "Al13": [9.15, 7.67, 5.15], "Al14": [3.3, 7.26, 6.69], "Al15": [6.4, 3.87, 7.47], "Al16": [8.23, 5.8, 2.76], "Al17": [6.17, 9.57, 2.76], "Al18": [10.28, 2.61, 10.4], "Al19": [5.05, 0.64, 0.09], "Al20": [1.23, 2.84, 7.43], "Al21": [0.98, 8.17, 5.29], "Al22": [10.29, 7.04, 7.98], "Al23": [7.89, 0.33, 0.85], "Al24": [9.66, 4.16, 7.92], "Al25": [7.35, 6.65, 7.87], "Al26": [6.03, 6.6, 5.17], "Al27": [0.75, 3.98, 2.06], "Al28": [9.0, 8.18, 1.91], "Al29": [2.38, 1.64, 5.2], "Al30": [8.74, 3.0, 1.98], "Al31": [2.7, 0.1, 10.37], "Al32": [10.61, 9.78, 9.91], "Al33": [7.98, 2.14, 9.49], "Al34": [5.94, 2.25, 2.35], "Al35": [1.61, 10.34, 7.5], "Al36": [5.25, 5.43, 2.08], "Al37": [3.67, 3.27, 0.72], "Al38": [10.5, 6.81, 0.25], "Al39": [5.08, 8.67, 8.66], "Al40": [6.81, 4.18, 4.36], "Al41": [0.39, 6.34, 3.15], "Al42": [6.09, 0.75, 7.74], "Al43": [3.8, 10.45, 2.84], "Al44": [4.26, 8.19, 0.99], "Al45": [1.86, 4.78, 9.13], "Al46": [0.87, 5.23, 5.67], "Al47": [8.82, 1.64, 6.78], "Al48": [7.56, 1.15, 4.05], "Al49": [3.49, 7.35, 3.75], "Al50": [2.53, 5.95, 1.22], "Al51": [3.65, 2.29, 8.17], "Al52": [4.74, 5.85, 9.6], "Al53": [2.29, 7.85, 9.4], "N54": [0.79, 4.61, 3.87], "N55": [3.53, 5.72, 2.81], "N56": [0.39, 3.41, 9.02], "N57": [9.34, 7.14, 3.39], "N58": [7.48, 7.48, 6.11], "N59": [5.32, 9.75, 7.14], "N60": [4.55, 7.74, 5.32], "N61": [1.57, 7.81, 3.53], "N62": [0.93, 6.51, 9.1], "N63": [2.83, 3.93, 7.79], "N64": [2.39, 3.09, 2.1], "N65": [3.68, 1.76, 9.99], "N66": [10.7, 3.88, 6.39], "N67": [8.13, 2.98, 7.82], "N68": [7.93, 10.48, 7.16], "N69": [1.64, 9.71, 9.27], "N70": [3.88, 7.24, 8.48], "N71": [10.51, 8.65, 0.97], "N72": [5.34, 3.69, 1.46], "N73": [2.52, 7.71, 0.72], "N74": [2.37, 1.4, 7.1], "N75": [3.26, 4.91, 10.36], "N76": [5.11, 0.66, 1.93], "N77": [10.51, 0.79, 7.04], "N78": [9.68, 8.77, 8.57], "N79": [5.3, 2.29, 7.2], "N80": [2.29, 8.91, 6.43], "N81": [6.5, 5.85, 3.45], "N82": [7.02, 9.94, 4.32], "N83": [5.84, 4.86, 5.97], "N84": [10.11, 9.33, 5.25], "N85": [6.37, 5.2, 8.84], "N86": [0.86, 1.57, 4.19], "N87": [4.47, 8.69, 2.73], "N88": [8.46, 3.47, 0.13], "N89": [6.22, 2.47, 4.19], "N90": [2.58, 5.88, 5.79], "N91": [8.96, 5.8, 8.41], "N92": [6.87, 8.1, 9.02], "N93": [9.37, 0.86, 10.11], "N94": [3.4, 3.2, 4.99], "N95": [10.62, 6.93, 6.13], "N96": [10.56, 2.64, 1.69], "N97": [3.75, 0.51, 4.64], "N98": [8.46, 6.46, 0.81], "N99": [8.97, 1.82, 4.99], "N100": [5.36, 6.72, 0.66], "N101": [0.66, 5.66, 1.41], "N102": [6.74, 0.72, 9.64], "N103": [7.73, 1.5, 2.19], "N104": [7.48, 9.09, 1.38], "N105": [2.2, 10.48, 1.74], "N106": [8.65, 4.13, 3.47], "N107": [4.48, 9.54, 10.19], "Ir108": [4.03, 9.53, 5.79]}}, "gap_in_hse06_ev": 3.49, "gap_in_r2scan_ev": 2.74, "levels": [{"charges": "+2/+1", "above_valence_edge_in_hse06_ev": 0.49, "below_conduction_edge_in_hse06_ev": 3.0, "above_valence_edge_in_r2scan_ev": 0.12}, {"charges": "+1/0", "above_valence_edge_in_hse06_ev": 1.22, "below_conduction_edge_in_hse06_ev": 2.27, "above_valence_edge_in_r2scan_ev": 0.79}, {"charges": "0/−1", "above_valence_edge_in_hse06_ev": 2.24, "below_conduction_edge_in_hse06_ev": 1.25, "above_valence_edge_in_r2scan_ev": 1.45}, {"charges": "−1/−2", "above_valence_edge_in_hse06_ev": 2.42, "below_conduction_edge_in_hse06_ev": 1.07, "above_valence_edge_in_r2scan_ev": 1.97}], "vertical_levels": [{"from_charge": "+2", "to_charge": "+1", "above_valence_edge_in_hse06_ev": 1.76, "below_conduction_edge_in_hse06_ev": 1.73}, {"from_charge": "+1", "to_charge": "+2", "above_valence_edge_in_hse06_ev": -0.29, "below_conduction_edge_in_hse06_ev": 3.78, "notes_on_hse06": ["Here it lies within the valence band."]}, {"from_charge": "+1", "to_charge": "0", "above_valence_edge_in_hse06_ev": 2.15, "below_conduction_edge_in_hse06_ev": 1.34}, {"from_charge": "0", "to_charge": "+1", "above_valence_edge_in_hse06_ev": 0.41, "below_conduction_edge_in_hse06_ev": 3.08}, {"from_charge": "0", "to_charge": "−1", "above_valence_edge_in_hse06_ev": 3.72, "below_conduction_edge_in_hse06_ev": -0.23, "notes_on_hse06": ["Here it lies within the conduction band."]}, {"from_charge": "−1", "to_charge": "0", "above_valence_edge_in_hse06_ev": 0.88, "below_conduction_edge_in_hse06_ev": 2.61}, {"from_charge": "−1", "to_charge": "−2", "above_valence_edge_in_hse06_ev": 3.41, "below_conduction_edge_in_hse06_ev": 0.08}, {"from_charge": "−2", "to_charge": "−1", "above_valence_edge_in_hse06_ev": 1.38, "below_conduction_edge_in_hse06_ev": 2.11}], "u_by_charge_in_hse06_ev": {"+1": 0.73, "0": 1.02, "−1": 0.18}, "states_in_hse06": [{"charge": "+2", "unpaired_electrons": 0, "carriers": "on or beside the defect", "lowest_of_the_charges_tried_at_fermi_levels": "below 0.49 eV", "formation_energy_in_r2scan_ev": 5.65, "correction_included_in_hse06_ev": 1.18, "bonds_of_the_added_Ir": "N at 1.86, N at 1.92, N at 1.93, N at 2.06 Å", "other_minima": [{"uncorrected_energy_over_this_in_hse06_ev": 0.09, "unpaired_electrons": 0}, {"uncorrected_energy_over_this_in_hse06_ev": 0.22, "unpaired_electrons": 2}], "unpaired_electrons_tried_in_either_method": [0, 2, 4], "starts": {"HSE06": 3, "r²SCAN": 20}, "largest_force_ev_per_angstrom": 0.032, "relaxed_positions_of_atoms_that_moved_over_0.15_angstrom": {"Al11": [4.89, 2.2, 5.31], "Ir108": [3.9, 9.7, 5.92]}}, {"charge": "+1", "unpaired_electrons": 1, "carriers": "on or beside the defect", "lowest_of_the_charges_tried_at_fermi_levels": "above 0.49 eV and below 1.22 eV", "formation_energy_in_r2scan_ev": 5.78, "correction_included_in_hse06_ev": 0.38, "bonds_of_the_added_Ir": "N at 1.98, N at 2.01, N at 2.02, N at 2.32, N at 2.35, N at 2.51 Å", "atoms_with_most_spin": [{"atom": "Ir108", "spin": 0.57}, {"atom": "N97", "spin": 0.14, "from_the_added_atom_angstrom": 2.0, "bonds": "Al at 1.83, Al at 1.88, Al at 1.95, Ir at 1.98 Å"}, {"atom": "N60", "spin": 0.1, "from_the_added_atom_angstrom": 2.0, "bonds": "Al at 1.82, Al at 1.87, Al at 1.96, Ir at 2.01 Å"}], "other_minima": [{"uncorrected_energy_over_this_in_hse06_ev": 0.66, "unpaired_electrons": 3, "carriers": "some away from the defect"}], "unpaired_electrons_tried_in_either_method": [1, 3, 5], "starts": {"HSE06": 2, "r²SCAN": 23}, "largest_force_ev_per_angstrom": 0.03, "relaxed_positions_of_atoms_that_moved_over_0.15_angstrom": {"Al7": [6.95, 9.22, 6.11], "Al26": [6.17, 6.52, 5.15], "Al43": [3.75, 10.57, 2.75], "Al49": [3.38, 7.18, 3.92], "N60": [4.68, 7.54, 5.35], "N80": [2.43, 9.0, 6.25], "N82": [6.64, 10.0, 4.48], "N87": [4.38, 8.77, 2.91], "N90": [2.62, 6.01, 5.7], "N97": [3.7, 0.76, 4.48], "Ir108": [4.52, 9.54, 5.3]}}, {"charge": "0", "unpaired_electrons": 0, "carriers": "on or beside the defect", "lowest_of_the_charges_tried_at_fermi_levels": "above 1.22 eV and below 2.24 eV", "formation_energy_in_r2scan_ev": 6.57, "bonds_of_the_added_Ir": "N at 2.06, N at 2.12, N at 2.16, N at 2.32, N at 2.32, N at 2.39 Å", "other_minima": [{"uncorrected_energy_over_this_in_hse06_ev": 0.38, "unpaired_electrons": 0}, {"uncorrected_energy_over_this_in_hse06_ev": 0.58, "unpaired_electrons": 2}], "unpaired_electrons_tried_in_either_method": [0, 2, 4], "starts": {"HSE06": 3, "r²SCAN": 17}, "largest_force_ev_per_angstrom": 0.031, "relaxed_positions_of_atoms_that_moved_over_0.15_angstrom": {"Al9": [3.3, 4.62, 6.34], "Al11": [4.84, 2.24, 5.24], "Al14": [3.4, 7.4, 6.67], "Al25": [7.31, 6.46, 7.7], "Al26": [6.29, 6.51, 5.13], "Al35": [1.75, 10.32, 7.39], "Al40": [7.12, 4.18, 4.42], "Al43": [3.77, 10.62, 2.79], "Al49": [3.45, 7.24, 3.88], "N60": [4.7, 7.35, 5.35], "N80": [2.44, 8.99, 6.21], "N82": [6.66, 10.01, 4.42], "N83": [6.71, 4.96, 6.09], "N87": [4.39, 8.79, 2.92], "N90": [2.43, 6.07, 5.82], "N94": [3.39, 3.39, 5.06], "N97": [3.79, 0.86, 4.49], "N106": [8.79, 4.11, 3.43], "Ir108": [4.53, 9.45, 5.14]}}, {"charge": "−1", "unpaired_electrons": 1, "carriers": "on or beside the defect", "lowest_of_the_charges_tried_at_fermi_levels": "above 2.24 eV and below 2.42 eV", "formation_energy_in_r2scan_ev": 8.02, "correction_included_in_hse06_ev": -0.1, "bonds_of_the_added_Ir": "N at 1.96, N at 2.03, N at 2.04, Al at 2.38 Å", "atoms_with_most_spin": [{"atom": "Ir108", "spin": 0.58}, {"atom": "N59", "spin": 0.19, "from_the_added_atom_angstrom": 2.0, "bonds": "Al at 1.84, Al at 1.85, Ir at 1.96 Å"}], "other_minima": [{"uncorrected_energy_over_this_in_hse06_ev": 0.11, "unpaired_electrons": 1}], "unpaired_electrons_tried_in_either_method": [1, 3], "starts": {"HSE06": 2, "r²SCAN": 16}, "largest_force_ev_per_angstrom": 0.012, "relaxed_positions_of_atoms_that_moved_over_0.15_angstrom": {"Al2": [7.83, 9.42, 8.67], "Al7": [7.11, 9.32, 5.57], "Al9": [3.38, 4.55, 6.33], "Al11": [4.93, 2.19, 5.22], "Al16": [8.27, 5.85, 2.61], "Al25": [7.25, 6.49, 7.69], "Al26": [6.22, 6.52, 5.1], "Al28": [8.91, 8.73, 2.46], "Al38": [10.31, 6.9, 0.43], "Al40": [7.09, 4.17, 4.34], "Al48": [7.74, 1.17, 3.85], "Al49": [3.45, 7.27, 3.89], "N59": [5.06, 9.81, 7.31], "N60": [4.63, 7.44, 5.42], "N62": [0.8, 6.54, 9.23], "N68": [7.89, 10.45, 6.99], "N71": [10.41, 8.79, 1.17], "N80": [2.07, 8.8, 6.6], "N82": [7.69, 9.76, 3.82], "N83": [6.54, 4.91, 6.0], "N87": [4.51, 8.75, 2.93], "N90": [2.48, 5.98, 5.82], "N92": [6.78, 7.97, 8.93], "N97": [3.89, 0.73, 4.57], "N98": [8.42, 6.33, 0.71], "N103": [7.74, 1.55, 2.04], "N106": [8.77, 4.16, 3.35], "Ir108": [4.74, 9.47, 5.4]}}, {"charge": "−2", "unpaired_electrons": 0, "carriers": "on or beside the defect", "lowest_of_the_charges_tried_at_fermi_levels": "above 2.42 eV", "formation_energy_in_r2scan_ev": 9.99, "correction_included_in_hse06_ev": 0.1, "bonds_of_the_added_Ir": "N at 2.07, N at 2.08, N at 2.21, N at 2.28, Al at 2.29 Å", "unpaired_electrons_tried_in_either_method": [0, 2, 4], "starts": {"HSE06": 2, "r²SCAN": 14}, "largest_force_ev_per_angstrom": 0.022, "relaxed_positions_of_atoms_that_moved_over_0.15_angstrom": {"Al1": [9.84, 9.8, 7.04], "Al2": [7.74, 8.8, 7.88], "Al7": [7.03, 9.45, 5.51], "Al8": [10.55, 0.65, 5.07], "Al9": [3.29, 4.55, 6.34], "Al11": [4.96, 2.16, 5.22], "Al15": [6.49, 3.73, 7.47], "Al16": [8.28, 5.87, 2.62], "Al20": [1.13, 2.67, 7.44], "Al23": [7.75, 0.31, 0.59], "Al25": [7.21, 6.22, 7.66], "Al26": [6.25, 6.57, 5.14], "Al28": [8.89, 8.75, 2.41], "Al38": [10.3, 6.88, 0.41], "Al40": [7.15, 4.2, 4.38], "Al48": [7.79, 1.19, 3.82], "Al49": [3.44, 7.24, 3.87], "N58": [7.61, 7.71, 6.15], "N59": [5.44, 9.64, 7.17], "N60": [4.62, 7.32, 5.39], "N62": [0.8, 6.51, 9.21], "N68": [7.98, 10.49, 6.91], "N71": [10.39, 8.76, 1.12], "N78": [9.58, 8.72, 8.47], "N80": [2.12, 8.78, 6.6], "N82": [7.78, 9.78, 3.81], "N83": [6.71, 4.99, 6.1], "N85": [6.27, 4.98, 8.88], "N87": [4.46, 8.74, 2.91], "N89": [6.4, 2.49, 4.18], "N90": [2.41, 6.0, 5.85], "N92": [6.75, 7.75, 8.93], "N94": [3.49, 3.34, 5.03], "N97": [3.92, 0.77, 4.52], "N98": [8.41, 6.33, 0.73], "N99": [9.12, 1.82, 4.88], "N102": [6.64, 0.9, 9.6], "N103": [7.73, 1.54, 2.01], "N106": [8.79, 4.17, 3.34], "Ir108": [4.78, 9.36, 5.09]}}]}